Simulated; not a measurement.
{"formula": "AgCu2PdF8", "space_group": "C2/m", "property": "Bader charges", "method": {"name": "r²SCAN+U (U = 3 eV on Cu), with Bader's analysis of the density", "program": "our DFT code", "known_error": "In our tests on over 100 crystals, our DFT code's and VASP's mean charges of an element differed by 0.01 e in the median, and by about 0.3 e at most, in perchlorates, where our DFT code's match a calculation with all the electrons."}, "notes": ["A Bader charge is not an oxidation state: in a salt it's usually smaller, and in an alloy it also counts how the atoms share the space.", "Our own script averages the atoms' charges, and gives any maximum of the density on a bond between two like atoms of a non-metal or metalloid to those atoms.", "Electrons between the atoms, as in an electride, count as an atom's unless the density has a maximum there.", "The remaining notes are on the crystal's structure and ground state.", "r²SCAN+U can choose the wrong magnetic order, or give one to a crystal that really has none."], "caution": "The crystal's structure or ground state is in some doubt; see the notes after the results.", "values": {"mean_charges_e": {"Ag": 1.24, "Cu": 1.44, "Pd": 1.4, "F": -0.69}, "mean_basin_volumes_Å3": {"Ag": 15.5, "Cu": 9.7, "Pd": 14.1, "F": 13.2}}, "structure": {"cell": {"a": 6.781, "b": 6.603, "c": 6.959, "beta": 95.63}, "sites": [["Ag", "2a", 0, 0, 0], ["Cu", "4i", 0.5052, 0, 0.7422], ["Pd", "2c", 0, 0, 0.5], ["F", "4i", 0.3116, 0, 0.5215], ["F", "4i", 0.3111, 0, 0.0287], ["F", "8j", 0.0059, 0.2126, 0.7362]], "relaxed_in": "r²SCAN+U (U = 3 eV on Cu)", "starting_structure": "a calculated one from the Alexandria database"}, "ground_state": {"method": "r²SCAN+U", "program": "our DFT code", "energy_above_hull_meV_per_atom": 50, "magnetic_order": "ferrimagnetic"}, "notes_on_the_results": {"notes": ["The remaining notes are on the crystal's structure and ground state.", "The ground state's Fermi level lies about 0.4 eV below a gap of about 1.4 eV, with 1 hole between them for every 12 atoms.", "The crystal comes out as a metal with its U, which suits insulators: a U favours moments, and an order of charges or orbitals that would open a gap can be missed."]}, "run_times": {"this_property": ["Our DFT code, r²SCAN+U single point with Bader charges (12 atoms, 576 k-points, spin-polarised): 51 s on 16 vCPUs (AMD EPYC)."]}}